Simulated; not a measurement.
{"formula": "C10H14Cl2MnN2O2", "space_group": "P-1", "property": "Bader charges", "method": {"name": "r²SCAN+rVV10, with Bader's analysis of the density", "program": "our DFT code", "known_error": "In our tests on over 100 crystals, our DFT code's and VASP's mean charges of an element differed by 0.01 e in the median, and by about 0.3 e at most, in perchlorates, where our DFT code's match a calculation with all the electrons."}, "notes": ["Sites are numbered by element in the order of the structure's list, and are given only where an element's atoms differ by 0.05 e or more.", "A Bader charge is not an oxidation state: in a salt it's usually smaller, and in an alloy it also counts how the atoms share the space.", "Our own script averages the atoms' charges, and gives any maximum of the density on a bond between two like atoms of a non-metal or metalloid to those atoms.", "The remaining notes are on the crystal's structure and ground state.", "Without a U, the gap in r²SCAN+rVV10 of a compound with moments on an open d shell can be several times too narrow.", "r²SCAN+rVV10 can choose the wrong magnetic order, or give one to a crystal that really has none."], "values": {"mean_charges_e": {"N": -1.37, "H": 0.23, "Mn": 1.52, "C": 0.2, "O": -1.26, "Cl": -0.76}, "charges_of_unlike_sites_e": {"H1": 0.1, "H2": 0.61, "H3": 0.07, "H4": 0.09, "H5": 0.08, "H6": 0.61, "H7": 0.08, "C1": -0.02, "C2": -0.02, "C3": 0.53, "C4": 0.52, "C5": -0.03}, "mean_basin_volumes_Å3": {"N": 13.3, "H": 4.9, "Mn": 10.6, "C": 10.3, "O": 17.7, "Cl": 32.2}}, "structure": {"cell": {"a": 6.147, "b": 6.544, "c": 8.542, "alpha": 108.33, "beta": 103.84, "gamma": 97.42}, "sites": [["N", "2i", 0.0299, 0.1507, 0.2786], ["H", "2i", 0.092, 0.3886, 0.7664], ["H", "2i", 0.2611, 0.4135, 0.05], ["H", "2i", 0.2922, 0.7876, 0.4493], ["H", "2i", 0.3201, 0.931, 0.7619], ["H", "2i", 0.3816, 0.2418, 0.3434], ["H", "2i", 0.4279, 0.2552, 0.0112], ["H", "2i", 0.4386, 0.4014, 0.6611], ["Mn", "1a", 0, 0, 0], ["C", "2i", 0.0754, 0.3213, 0.6298], ["C", "2i", 0.139, 0.7741, 0.4904], ["C", "2i", 0.1546, 0.8558, 0.6644], ["C", "2i", 0.2375, 0.2411, 0.3955], ["C", "2i", 0.2677, 0.3292, 0.5712], ["O", "2i", 0.2893, 0.2692, 0.0479], ["Cl", "2i", 0.2758, 0.7614, 0.0745]], "relaxed_in": "r²SCAN+rVV10", "starting_structure": "a measured one from the Crystallography Open Database"}, "ground_state": {"method": "r²SCAN+rVV10", "program": "our DFT code", "energy_above_hull_meV_per_atom": 165, "magnetic_order": "antiferromagnetic"}, "run_times": {"this_property": ["Our DFT code, r²SCAN+rVV10 single point with Bader charges (62 atoms, 72 k-points, spin-polarised): 43 s on 16 vCPUs (AMD EPYC)."]}}